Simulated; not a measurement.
{"formula": "Sc8Ni2Ir", "space_group": "C2/m", "property": "relaxed structure and formation energy", "method": {"name": "r²SCAN", "program": "dft", "known_error": "On alloys and other crystals with few anions or none in our tests, it missed measured formation enthalpies by 0.05 eV per atom and volumes by 1.5% on average. Its competing phases and elements may have used any of our builds. Put on one zero, their energies agreed within 0.13 meV per atom in nine of ten, but about one magnetic run in fifty ended in another state."}, "notes": ["A learned potential took the relaxation's first steps, and DFT finished it. No distortion of lower symmetry was looked for, except any that an order of spins or orbitals brings, so the crystal may be unstable against one.", "The values with spin–orbit coupling rest on a further run, with no atom moved. All the others leave it out.", "The hull is built from a list of measured and predicted phases of these elements, in the same method. Most of those were relaxed by a learned potential and then loosely by DFT, which in a few left the potential's cell as it was.", "In our tests the cohesive energies of 22 transition metals missed by 0.4 eV per atom on average, and a compound carries its elements' errors in proportion.", "The states at the Fermi level are averaged over about 0.1 eV.", "A label such as Sc1 counts that element's sites, in the structure's order.", "The formation energy is relative to hcp Sc (ferromagnetic in r²SCAN, unlike the real metal; the moments lower that metal by about 40 meV per Sc atom), ferromagnetic fcc Ni and fcc Ir.", "Our list of phases has no other structure of this formula, so none was compared."], "values": {"formation_energy_eV_per_atom": -0.442, "energy_above_hull_meV_per_atom": 0, "cohesive_energy_eV_per_atom": 4.87, "band_gap_eV": 0.0, "states_at_fermi_level_per_eV_per_atom": 0.77, "unenhanced_sommerfeld_coefficient_mJ_per_K2_per_mol_of_atoms": 1.81, "density_g_per_cm3": 5.13, "volume_Å3_per_atom": 19.69, "magnetic_order": "none", "formation_energy_with_spin_orbit_eV_per_atom": -0.441, "band_gap_with_spin_orbit_eV": 0.0, "states_at_fermi_level_with_spin_orbit_per_eV_per_atom": 0.76, "dimensions_of_bonding": 3, "is_polar": false, "nearest_neighbours_Å": {"Sc–Ni": 2.48, "Sc–Ir": 2.73}, "neighbours": {"Sc1": "1 Ir at 2.73 Å, 2 Ni at 2.86 Å and 10 Sc at 3.08 to 3.54 Å", "Sc2": "3 Ni (1 at 2.54 and 2 at 2.96 Å), 1 Ir at 2.76 Å and 9 Sc at 3.08 to 3.54 Å", "Sc3": "3 Ni (1 at 2.48 and 2 at 3.03 Å) and 10 Sc at 3.08 to 3.43 Å", "Sc4": "1 Ni at 2.60 Å, 2 Ir at 2.81 Å and 10 Sc at 3.10 to 3.53 Å", "Ni": "9 Sc at 2.48 to 3.03 Å", "Ir": "8 Sc (2 at 2.73, 2 at 2.76 and 4 at 2.81 Å) [cube]"}, "lowest_mixture_of_other_formulas": [{"formula": "Sc3Ni", "space_group": "Pnma", "share_of_atoms": 0.455, "formation_energy_eV_per_atom": -0.257, "structure_is_by_analogy": true}, {"formula": "Sc11Ir4", "space_group": "Fm-3m", "share_of_atoms": 0.341, "formation_energy_eV_per_atom": -0.746, "structure_is_from": "the Materials Project"}, {"formula": "Sc2Ni", "space_group": "Pnma", "share_of_atoms": 0.204, "formation_energy_eV_per_atom": -0.337, "structure_is_by_analogy": true}], "energy_above_that_mixture_meV_per_atom": -2}, "structure": {"cell": {"a": 15.691, "b": 4.68, "c": 6.246, "beta": 109.2}, "sites": [["Sc", "4i", 0.0979, 0, 0.4514], ["Sc", "4i", 0.1719, 0, 0.9739], ["Sc", "4i", 0.3047, 0, 0.6916], ["Sc", "4i", 0.4666, 0, 0.2079], ["Ni", "4i", 0.3182, 0, 0.3063], ["Ir", "2a", 0, 0, 0]], "relaxed_in": "r²SCAN", "before_relaxation": {"source": "a guess, made by putting other elements into another crystal's structure, and relaxing or resizing it with learned potentials", "space_group": "C2/m", "cell": {"a": 15.731, "b": 4.682, "c": 6.277, "beta": 109.1}, "sites": [["Sc", "4i", 0.0969, 0, 0.4541], ["Sc", "4i", 0.1724, 0, 0.9742], ["Sc", "4i", 0.3049, 0, 0.6901], ["Sc", "4i", 0.4664, 0, 0.2096], ["Ni", "4i", 0.3194, 0, 0.3031], ["Ir", "2a", 0, 0, 0]]}}, "notes_on_the_results": {"notes": ["The relaxed crystal is itself among the listed phases, one built by analogy with a form of Sc₈FeNi₂.", "No lower state came from starting with parallel or opposed spins."]}, "run_times": {"relaxation_and_ground_state": ["The learned potential PET-OMat, first guess at the structure, which DFT may not use (11 atoms): 7 s on 4 vCPUs (Intel Xeon).", "r²SCAN single point, 2 runs (11 atoms): 13 s (160 k-points, light settings) and 27 s (48 k-points, spin-polarised) on 4 vCPUs (AMD EPYC).", "r²SCAN single point, 12 runs (11 atoms): from 10 s to 18 s (both of those: 160 k-points, spin-polarised, light settings) on 16 vCPUs (AMD EPYC), summing to 2.7 min.", "r²SCAN relaxation (11 atoms, 200 k-points, 5 steps): 17 s on 16 vCPUs (AMD EPYC).", "r²SCAN single point with band energies (11 atoms, 243 k-points, bands at 338 k-points): 17 s on 16 vCPUs (AMD EPYC).", "r²SCAN single point with density of states (11 atoms, 100 k-points, 800-point k-mesh for the density of states): 11 s on 16 vCPUs (AMD EPYC).", "r²SCAN+SOC single point with density of states (11 atoms, 100 k-points, 800-point k-mesh for the density of states): 49 s on 16 vCPUs (AMD EPYC).", "Together these used 71 vCPU-minutes."]}}